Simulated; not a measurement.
{"formula": "MoO3", "space_group": "Pna2_1", "property": "point defect", "of": {"defect": "Nb on Mo's site"}, "method": {"name": "HSE06 supercell at one k-point, with the atoms held where r²SCAN left them after a search in PBEsol, and corrected for its size", "program": "VASP 6.6.1, with our DFT code for the band gap and the permittivities, and pydefect 0.10.1 for the correction", "known_error": "Only two deep acceptors' levels were checked, which were 0.06 and 0.13 eV deeper than measured."}, "notes": ["Charges from +3 to −1 were calculated, in a supercell of 64 atoms whose images lie 10.6 Å apart. There, at one mean-value k-point, away from Γ, VASP relaxed 14 defect structures with PBEsol, and then, with r²SCAN, the best at each charge that the defect held. A relaxation stops, often at its first step in the second functional, once it is predicted to gain under 4 meV more in the first or 8 meV in the second, and that gain is counted. One that runs out of steps may have up to 50 meV left. The size correction (after Kumagai and Oba) uses a static permittivity of 10 to 125 by axis.", "Where Nb has a partly filled d or f shell, its levels are less sure, since its structures and spins are r²SCAN's, and a hybrid too can misplace such a shell.", "Only the nearest neighbours are listed, so longer bonds may be left out.", "In such a compound of Mo, HSE06's gap may be too wide as well as too narrow, and the levels' depths err with it.", "The remaining notes are on the crystal's structure and ground state.", "The gap in r²SCAN is typically 20 to 30% too narrow, by our tests."], "caution": "Some of these results are doubtful; see the notes after them.", "values": {"host_band_gap_eV": 3.08, "stable_charges": null, "transition_levels": [{"charges": "+2/-1", "above_valence_band_eV": null, "below_conduction_band_eV": null}]}, "structure": {"cell": {"a": 5.587, "b": 5.423, "c": 7.164}, "sites": [["Mo", "4a", 0.0834, 0.006, 0], ["O", "4a", 0.0083, 0.9309, 0.2479], ["O", "4a", 0.1987, 0.2867, 0.4594], ["O", "4a", 0.2512, 0.7711, 0.5362]], "relaxed_in": "r²SCAN", "starting_structure": "a calculated one from the Alexandria database"}, "ground_state": {"method": "r²SCAN", "program": "our DFT code", "energy_above_hull_meV_per_atom": 0, "magnetic_order": "none"}, "notes_on_the_results": {"notes": ["VASP then ran HSE06 on five of the defect's structures and on the perfect cell, with the atoms held. Those are the states that were stable in r²SCAN or might become so, and the hybrid hasn't tested any other charge. The valence-band top is the perfect cell's highest level, moved by r²SCAN's step from its k-point to the true top, and the gap of 3.1 eV is HSE06's by our DFT code.", "The study in r²SCAN has these doubts. The closed shell at a charge of +1 came out unstable beside a stable open one, from whose structure it wasn't started. So a lower form or spin of it may have been missed, and its energy and levels aren't settled. That charge may be the lowest in mid-gap, so the energy there isn't settled. The hybrid ran only on its structures, so a level beside a charge of +1 isn't settled here either.", "As the Fermi level rises through the gap, the defect's charge seems to go from +2 to −1. (+2/−1) isn't settled, and came out 1.44 eV above the valence-band top and 1.63 eV below the conduction-band bottom. It takes more than one electron at once (negative U), and there the charge +1 lies 0.40 eV higher and 0 lies 0.54 eV higher.", "Counting from the valence-band top, the study from r²SCAN's energies, in the same gap, has (+3/+2) at 0.07 eV; (+2/−1) at 1.31 eV. Not all of that study's levels are settled.", "At a charge of −1, it has 4 O at 1.83 to 2.01 Å, where Mo had 4 O at 1.73 to 1.91 Å. At a charge of +2, with one unpaired electron and 91% of the atoms' spin on two O, it has 6 O at 1.87 to 2.21 Å, where Mo had 4 O at 1.73 to 1.91 Å, and lies 0.7 Å off the site, and one O atom has moved 1.2 Å off its site.", "At a charge of +2, HSE06 leaves a force of 1.1 eV/Å, net of any in the perfect cell, on an atom, so that state might gain up to some tenths of an eV by relaxing."]}, "run_times": {"this_property": ["Our DFT code, r²SCAN single point (16 atoms, 48 k-points): 8 s on 4 vCPUs (AMD EPYC).", "Our DFT code, HSE06 single point with band energies (16 atoms, 54 k-points, bands at 3 k-points): 83 s on 16 vCPUs (AMD EPYC).", "Our DFT code, r²SCAN single point with band energies (16 atoms, 96 k-points, bands at 4 k-points): 16 s on 4 vCPUs (AMD EPYC).", "Our DFT code, r²SCAN DFPT Γ-point phonons, permittivity and Born charges with their ground state (16 atoms, 72 k-points, further k-points of its own for the field's response): 51 s on 16 vCPUs (AMD EPYC).", "Our DFT code, r²SCAN DFPT Γ-point phonons with their ground state (16 atoms, 280 k-points): 91 s on 16 vCPUs (AMD EPYC).", "pydefect, finite-size charge corrections, 19 runs: 2 to 3 s each on 4 vCPUs (AMD EPYC), summing to 46 s.", "Its runs, timed or not, include those on the perfect crystal, and the semilocal search for the defect's structures."]}}